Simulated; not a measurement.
{"formula": "Y8SiAs3Te4", "space_group": "R-3m", "property": "Bader charges", "method": {"name": "r²SCAN+rVV10, with Bader's analysis of the density", "program": "our DFT code", "known_error": "In our tests on over 100 crystals, our DFT code's and VASP's mean charges of an element differed by 0.01 e in the median, and by about 0.3 e at most, in perchlorates, where our DFT code's match a calculation with all the electrons."}, "notes": ["A Bader charge is not an oxidation state: in a salt it's usually smaller, and in an alloy it also counts how the atoms share the space.", "Our own script averages the atoms' charges, and gives any maximum of the density on a bond between two like atoms of a non-metal or metalloid to those atoms.", "Electrons between the atoms, as in an electride, count as an atom's unless the density has a maximum there.", "The values leave out spin–orbit coupling."], "structure": {"cell": {"a": 8.391, "c": 21.067}, "sites": [["Y", "6c", 0, 0, 0.2602], ["Y", "18h", 0.1646, 0.8354, 0.0731], ["Si", "3a", 0, 0, 0], ["As", "9e", 0.5, 0, 0], ["Te", "3b", 0, 0, 0.5], ["Te", "9d", 0.5, 0, 0.5]], "relaxed_in": "r²SCAN+rVV10", "starting_structure": "a calculated one from the Alexandria database"}, "values": {"mean_charges_e": {"Y": 1.73, "Si": -2.21, "As": -1.97, "Te": -1.43}, "mean_basin_volumes_Å3": {"Y": 16.3, "Si": 34.9, "As": 34.2, "Te": 40.0}}, "ground_state": {"method": "r²SCAN+rVV10", "program": "our DFT code", "energy_above_hull_meV_per_atom": 0, "magnetic_order": "none"}, "run_times": {"this_property": ["Our DFT code, r²SCAN+rVV10 single point with Bader charges (16 atoms, 8×8×8 k-mesh): 32 s on 16 vCPUs (AMD EPYC)."]}}